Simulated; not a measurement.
{"formula": "Zn2NBr", "space_group": "Pna2_1", "property": "electric field gradients and quadrupole couplings", "method": {"name": "r²SCAN", "program": "dft", "known_error": "In our tests on 74 crystals, 83 quadrupole couplings of various elements lay typically 10% from the measured ones, and within 25% four times in five, though small ones can be far off."}, "notes": ["The gradients are for atoms at rest. Vzz is the tensor's principal value of largest size. A coupling is the size of eQVzz/h, for the isotope's tabulated quadrupole moment Q (Stone, IAEA, INDC(NDS)-0833, 2021). A site's number counts its element's sites in the structure's order.", "The remaining notes are on the crystal's structure and ground state.", "The gap in r²SCAN is typically 20 to 30% too narrow, by our tests."], "caution": "Some of these results are doubtful; see the notes after them.", "structure": {"cell": {"a": 6.207, "b": 7.639, "c": 6.087}, "sites": [["Zn", "4a", 0.0076, 0.0118, 0], ["Zn", "4a", 0.1252, 0.6789, 0.2236], ["N", "4a", 0.0726, 0.1275, 0.7384], ["Br", "4a", 0.0845, 0.6156, 0.7423]], "relaxed_in": "r²SCAN", "starting_structure": "a calculated one from the Materials Project"}, "values": {"sites": {"Zn1": {"Vzz_1e21_V_per_m2": -22.5, "asymmetry": 0.1, "isotope": "67Zn", "quadrupole_coupling_size_MHz": 66.3, "highest_NQR_line_MHz": 19.8}, "Zn2": {"Vzz_1e21_V_per_m2": -17.0, "asymmetry": 0.56, "isotope": "67Zn", "quadrupole_coupling_size_MHz": 50.2, "highest_NQR_line_MHz": 14.3}, "N": {"Vzz_1e21_V_per_m2": -0.76, "asymmetry": 0.44, "isotope": "14N", "quadrupole_coupling_size_MHz": 0.374, "highest_NQR_line_MHz": 0.321}, "Br": {"Vzz_1e21_V_per_m2": 8.6, "asymmetry": 0.94, "Vzz_axis": "towards a neighbouring Zn", "isotope": "79Br", "quadrupole_coupling_size_MHz": 64.2, "highest_NQR_line_MHz": 36.6}}}, "ground_state": {"method": "r²SCAN", "program": "dft", "energy_above_hull_meV_per_atom": 0, "magnetic_order": "none"}, "notes_on_the_results": {"notes": ["By Löwdin's projections, Br's p orbital along the axis of Vzz holds 1.86 electrons, and the two across it 1.92 each on average. These counts move charge from anions to cations, so they compare only between sites with like neighbours, and to about 0.03 electron. In our tests an imbalance of under 0.2 electron followed the gradient poorly.", "Where the asymmetry is near 1, Vzz's sign and axis say little."]}, "run_times": {"this_property": ["r²SCAN single point with electric field gradients (16 atoms, 150 k-points): 30 s on 4 vCPUs (AMD EPYC).", "r²SCAN single point (16 atoms, 150 k-points): 42 s on 4 vCPUs (AMD EPYC).", "Together these used 4.8 vCPU-minutes."]}}